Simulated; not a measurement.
{"formula": "MnIn2Se2S2", "space_group": "C2", "property": "band gap and magnetic moments under pressure", "method": {"name": "r²SCAN+rVV10, from cells of slightly less and more volume with the shape and atoms relaxed, at 0 K", "program": "dft", "known_error": "In our tests of r²SCAN on nine mostly stiff crystals without moments, the gap's dE/d ln V was on average 1.0 eV from the measured one and its dE/dP 7 meV per GPa, though a soft crystal's error per GPa can be many times that, and those tests say nothing of a magnet's slopes."}, "notes": ["The remaining notes are on the crystal's structure and ground state.", "Without a U, the gap in r²SCAN+rVV10 of a compound with moments on an open d shell can be several times too narrow.", "r²SCAN+rVV10 can choose the wrong magnetic order, or give one to a crystal that really has none."], "caution": "Some of these results are doubtful; see the notes after them.", "values": {"gap_slope_with_pressure_meV_per_GPa": 10.2, "gap_slope_with_log_volume_eV": -0.35, "least_direct_gap_slope_with_log_volume_eV": -0.35, "log_moment_slope_with_log_volume": 0.04, "hydrostatic_bulk_modulus_GPa": 34.8}, "structure": {"cell": {"a": 7.992, "b": 11.298, "c": 5.648, "beta": 134.29}, "sites": [["Mn", "2a", 0, 0, 0], ["In", "2a", 0, 0.5073, 0], ["In", "2b", 0, 0.2605, 0.5], ["Se", "4c", 0.2313, 0.6422, 0.5153], ["S", "4c", 0.2381, 0.8789, 0.9806]], "relaxed_in": "r²SCAN+rVV10", "starting_structure": "a calculated one from the Open Quantum Materials Database"}, "ground_state": {"method": "r²SCAN+rVV10", "program": "dft", "energy_above_hull_meV_per_atom": 37, "band_gap_eV": 1.65, "magnetic_order": "antiferromagnetic"}, "notes_on_the_results": {"notes": ["With 2% less and more volume (steps of 0.02 in ln V), and the shape and atoms relaxed, in the same magnetic order, the pressure changes by +0.73 and −0.66 GPa, which is a bulk modulus of 34.8 GPa. Each 1% of volume changes a by 0.28%, b by 0.29% and c by 0.35%, and the angles too.", "The r²SCAN+rVV10 gap changes by +4 meV when squeezed and by −10 meV when stretched, so dE/d ln V is −0.35 eV and dE/dP is 10.2 meV per GPa. The two sides differ, so that slope is rough.", "The gap stays direct, so the least direct gap has nearly the same slope.", "The integral of the spin density's size, which is 0.71 μB per atom, changes by −0.09% when squeezed and by +0.09% when stretched, so d ln m/d ln V is 0.04.", "A slope of under 1 eV in the volume is within the method's error, so even its sign is unsure."]}, "run_times": {"this_property": ["r²SCAN+rVV10 relaxation in a fixed cell, 11 runs (14 atoms, 120 k-points, spin-polarised): from 43 s (1 step) to 94 s (5 steps) on 16 vCPUs (AMD EPYC), summing to 13 min.", "r²SCAN+rVV10 single point with band energies, 3 runs (14 atoms, 120 k-points, bands at 61 k-points, spin-polarised): 48 to 52 s each on 16 vCPUs (AMD EPYC), summing to 2.5 min.", "Together these used 4.2 vCPU-hours."]}}